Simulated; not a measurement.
{"formula": "ScAg6Zn8", "space_group": "R-3", "property": "orbital make-up of the electronic states", "method": {"name": "r²SCAN, with Löwdin's projections of the states", "program": "our DFT code", "known_error": "In our tests on 61 crystals, our DFT code and VASP agreed within 0.05 eV on a centre and 1 point on a share nine times in ten, but another choice of orbitals often changes a share by 10 to 60% of itself, and typically moves a centre by 0.1 eV, or by 0.3 for an early metal's d and 0.7 for a metal's p."}, "notes": ["Our DFT code projects the states on free atoms' orbitals, made orthogonal by Löwdin's method, and our own script averages over energy, so counts and shares are approximate.", "A shell's centre is the mean energy of the middle 80% of its filled states, over all its element's atoms, and its marks are the means around their 10% and 90% points. Its count includes its share of the bonds, so a formally empty shell has one too.", "In our tests against measurement (in arXiv:1505.05245 and arXiv:2007.11150), r²SCAN put the d states of Zn and Cd 1.6 to 3.2 eV too high.", "Energies are from the Fermi level, and states are counted down to −12 eV, or −17 for Sc 3d and Zn 3d. A shell may have gaps between its marks, so its centre is a mean and needn't be a level. Weight in a distant band can pull a mark far out, and the centre too.", "Densities of states are of both spins, and are converged to about 5%, except beside narrow peaks and in dips. Those at the Fermi level are averaged over about 0.1 eV, so beside a steep edge they take in its tail.", "The d shell of Sc is wide enough to take in part of the neighbours' states, so its weight in the filled states and at the Fermi level can be too high."], "caution": "Some of these results are doubtful; see the notes after them.", "values": {"filled_shells": {"Sc 3d": {"electrons_per_atom": 2.1, "centre_eV": -1.94, "lower_mark_eV": -6.0, "upper_mark_eV": -0.2}, "Ag 4d": {"electrons_per_atom": 9.8, "centre_eV": -5.25, "lower_mark_eV": -6.5, "upper_mark_eV": -4.1}, "Zn 3d": {"electrons_per_atom": 10.0, "centre_eV": -7.76, "lower_mark_eV": -8.3, "upper_mark_eV": -7.1}}, "states_at_the_fermi_level_per_eV_per_atom": 0.29, "mean_states_per_eV_per_atom_in_ranges_from_the_fermi_level": {"−1.5 to 0 eV": 0.3, "−0.3 to 0 eV": 0.32, "0 to 0.3 eV": 0.3, "0 to 1.5 eV": 0.39}, "shares_at_the_fermi_level_percent": {"Sc 3d": 22, "Ag 4d": 5, "Zn 3d": 1, "the rest": 72}, "states_at_the_fermi_level_per_eV_per_atom_of_its_element": {"Sc 3d": 0.96, "Ag 4d": 0.034, "Zn 3d": 0.005}}, "structure": {"cell": {"a": 7.566, "c": 15.06}, "sites": [["Sc", "3a", 0, 0, 0], ["Ag", "18f", 0.0324, 0.2354, 0.6409], ["Zn", "6c", 0, 0, 0.2088], ["Zn", "18f", 0.0042, 0.324, 0.1415]], "relaxed_in": "r²SCAN", "starting_structure": "a calculated one from the Alexandria database"}, "ground_state": {"method": "r²SCAN", "program": "our DFT code", "energy_above_hull_meV_per_atom": 110, "magnetic_order": "none"}, "notes_on_the_results": {"notes": ["Within 1.5 eV of the Fermi level the density of states, per eV and atom and averaged over about 0.1 eV, is highest (0.47) at +1.20 eV. Within 1.5 eV of the Fermi level it is lowest (0.25) at −1.40 eV.", "The rest of the states lies in shells that aren't named, such as most elements' outer s, or in no orbital, as between the atoms. At the Fermi level it is so large that the named shells are a poor description. Most metals' empty p shells aren't projected on, so their neighbours' counts and shares take in part of that weight."]}, "run_times": {"this_property": ["Our DFT code, r²SCAN single point with density of states (15 atoms, 6×6×6 k-mesh, 11×11×11 k-mesh for the density of states): 61 s on 16 vCPUs (Intel Xeon)."]}}